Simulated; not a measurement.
{"series": "A radical breaks one of a surface atom's bonds (the etchant: H; the atom's end groups: Cl₂; the atom's bonds to the solid: 2; the atom that the radical attacks: the reacting one; the earlier steps: 1 × Cl₂; the kind of bond: one to the solid)", "what_changes": "the surface and its site, and where an atom has unlike bonds the one that breaks", "about": "These values are gathered from the members' own records, and the series may have further members that aren't given here. A pair of members is compared in the methods that have both. The methods disagree on it if two put it in opposite orders, each by more than any stated margin, and it's otherwise too close to tell if one is within that margin. Signs are counted likewise. A percentage is null where the mean size is within the margin. Agreement between methods doesn't show that they're right.", "quantities": [{"quantity": "the barrier from the lowest earlier minimum on the surface to the saddle, in eV", "methods_and_checks": [{"for": ["Si₀.₅Ge₀.₅(100)-(2×1), with one Cl on each dimer atom; site 4; (*Ge)₂SiCl₂; bond to *Ge (a back bond)", "Si₀.₅Ge₀.₅(100)-(2×1), with one Cl on each dimer atom; site 5; (*Ge)(*Si)GeCl₂; bond to *Ge (a back bond)", "Si₀.₅Ge₀.₅(100)-(2×1), with one Cl on each dimer atom; site 5; (*Ge)(*Si)GeCl₂; bond to *Si (a back bond)"], "about": "Plane-wave PAW DFT on slabs in VASP 6.6.1, with no zero-point terms. A learned potential proposed the structures, r²SCAN+rVV10 converged them, and any other method is a single point on those. For five abstractions of H from silanes and germane by H or Br atoms in the gas, whose measured activation energies are 0.03 to 0.22 eV, r²SCAN+rVV10 and HSE06-D3(BJ) gave no barrier, and CCSD(T) on r²SCAN+rVV10's paths was 67% too low, so all missed our mark. The highest step of one atom's removal didn't predict the measured activation energies of eight whole etches of Si and SiO₂, and missed our mark. Three of those, all by halogens or their atoms, had a stage for which no path to a stable product was found, and the other five were off by 0.8 eV on average (about 80%). These checks, and any counts of repeated searches, are from calculations in our DFT code, another code. The quickest 26 of 28 steps that were searched afresh in both codes had the same sort of outcome, though in one a search found only a part of the path. Their r²SCAN+rVV10 barriers and other energies differed by a mean 0.018 eV (under 2%), and by at most 0.05 eV but for two reaction energies (0.13 and 0.28 eV), whose searches probably found different products. The other 2 weren't compared. RPBE has no dispersion term, so can put a state that dispersion binds, as it does a large adsorbed molecule, far too high. The methods' agreement is therefore also counted without it. A value “on a cluster” is a hybrid's on the slab, corrected to the named method on a cluster that is cut from it, and so isn't independent of that hybrid's."}, {"for": ["Si₀.₅Ge₀.₅(100)-(2×1), with one Cl on each dimer atom; site 6; (*Si)₂SiCl₂; bond to *Si (a back bond)"], "about": "Plane-wave PAW DFT on slabs in VASP 6.6.1, with no zero-point terms. A learned potential proposed the structures, r²SCAN+rVV10 converged them, and any other method is a single point on those. For five abstractions of H from silanes and germane by H or Br atoms in the gas, whose measured activation energies are 0.03 to 0.22 eV, r²SCAN+rVV10 and HSE06-D3(BJ) gave no barrier, and CCSD(T) on r²SCAN+rVV10's paths was 67% too low, so all missed our mark. The highest step of one atom's removal didn't predict the measured activation energies of eight whole etches of Si and SiO₂, and missed our mark. Three of those, all by halogens or their atoms, had a stage for which no path to a stable product was found, and the other five were off by 0.8 eV on average (about 80%). These checks, and any counts of repeated searches, are from calculations in our DFT code, another code. The quickest 26 of 28 steps that were searched afresh in both codes had the same sort of outcome, though in one a search found only a part of the path. Their r²SCAN+rVV10 barriers and other energies differed by a mean 0.018 eV (under 2%), and by at most 0.05 eV but for two reaction energies (0.13 and 0.28 eV), whose searches probably found different products. The other 2 weren't compared. RPBE has no dispersion term, so can put a state that dispersion binds, as it does a large adsorbed molecule, far too high. The methods' agreement is therefore also counted without it."}], "members": [{"member": "Si₀.₅Ge₀.₅(100)-(2×1), with one Cl on each dimer atom; site 4; (*Ge)₂SiCl₂; bond to *Ge (a back bond)", "note": "Its own record lists a doubt. Its saddle is very loose, or another motion's. A search for the etchant's first reaction there has a record of its own. Its layer is crowded, and the value includes that strain or its relief. Its path was found by leading the etchant in along one line, and a free one may react elsewhere first.", "r²SCAN+rVV10": 0.03, "HSE06-D3(BJ)": 0.09, "rev-vdW-DF2": 0.04, "RPBE": 0.2, "ωB97M-V on a cluster": 0.12}, {"member": "Si₀.₅Ge₀.₅(100)-(2×1), with one Cl on each dimer atom; site 5; (*Ge)(*Si)GeCl₂; bond to *Ge (a back bond)", "note": "The etchant first binds elsewhere (Si51–H83), so the path includes its moves there and back. Its layer is crowded, and the value includes that strain or its relief. In r²SCAN+rVV10 a rough line to a product, with no converged saddle, rose by 0.07 eV."}, {"member": "Si₀.₅Ge₀.₅(100)-(2×1), with one Cl on each dimer atom; site 5; (*Ge)(*Si)GeCl₂; bond to *Si (a back bond)", "note": "Its own record lists a doubt. Its layer is crowded, and the value includes that strain or its relief. Its path was found by leading the etchant in along one line, and a free one may react elsewhere first.", "r²SCAN+rVV10": 0.06, "HSE06-D3(BJ)": 0.12, "rev-vdW-DF2": 0.06, "RPBE": 0.22, "ωB97M-V on a cluster": 0.17}, {"member": "Si₀.₅Ge₀.₅(100)-(2×1), with one Cl on each dimer atom; site 6; (*Si)₂SiCl₂; bond to *Si (a back bond)", "note": "No path was found. A search for the etchant's first reaction there has a record of its own. Its layer is crowded, and the value includes that strain or its relief. In r²SCAN+rVV10 a rough line to a product, with no converged saddle, rose by 0.04 eV."}], "agreement": {"margin": 0.03, "all methods but RPBE and ωB97M-V on a cluster": {"on_each_member's_sign": {"agree": 1, "disagree": 0, "too_close_to_tell": 1}, "on_each_pair's_order": {"agree": 0, "disagree": 0, "too_close_to_tell": 1}}, "all methods": {"on_each_member's_sign": {"agree": 1, "disagree": 0, "too_close_to_tell": 1}, "on_each_pair's_order": {"agree": 0, "disagree": 0, "too_close_to_tell": 1}}, "HSE06-D3(BJ) against r²SCAN+rVV10": {"on_each_member's_sign": {"agree": 1, "disagree": 0, "too_close_to_tell": 1}, "on_each_pair's_order": {"agree": 0, "disagree": 0, "too_close_to_tell": 1}, "mean_difference": 0.06, "mean_absolute_difference_as_percent_of_the_mean_size": 133.3, "mean_absolute_difference_in_changes_between_members_as_percent_of_their_mean_size": null}, "rev-vdW-DF2 against r²SCAN+rVV10": {"on_each_member's_sign": {"agree": 1, "disagree": 0, "too_close_to_tell": 1}, "on_each_pair's_order": {"agree": 0, "disagree": 0, "too_close_to_tell": 1}, "mean_difference": 0.005, "mean_absolute_difference_as_percent_of_the_mean_size": 11.1, "mean_absolute_difference_in_changes_between_members_as_percent_of_their_mean_size": null}, "RPBE against r²SCAN+rVV10": {"on_each_member's_sign": {"agree": 1, "disagree": 0, "too_close_to_tell": 1}, "on_each_pair's_order": {"agree": 0, "disagree": 0, "too_close_to_tell": 1}, "mean_difference": 0.165, "mean_absolute_difference_as_percent_of_the_mean_size": 366.7, "mean_absolute_difference_in_changes_between_members_as_percent_of_their_mean_size": null}, "ωB97M-V on a cluster against r²SCAN+rVV10": {"on_each_member's_sign": {"agree": 1, "disagree": 0, "too_close_to_tell": 1}, "on_each_pair's_order": {"agree": 0, "disagree": 0, "too_close_to_tell": 1}, "mean_difference": 0.1, "mean_absolute_difference_as_percent_of_the_mean_size": 222.2, "mean_absolute_difference_in_changes_between_members_as_percent_of_their_mean_size": null}}}, {"quantity": "the largest rise on the whole way from the reactants to the products, any desorption included, in eV", "methods_and_checks": [{"for": ["Si₀.₅Ge₀.₅(100)-(2×1), with one Cl on each dimer atom; site 4; (*Ge)₂SiCl₂; bond to *Ge (a back bond)", "Si₀.₅Ge₀.₅(100)-(2×1), with one Cl on each dimer atom; site 5; (*Ge)(*Si)GeCl₂; bond to *Ge (a back bond)", "Si₀.₅Ge₀.₅(100)-(2×1), with one Cl on each dimer atom; site 5; (*Ge)(*Si)GeCl₂; bond to *Si (a back bond)"], "about": "Plane-wave PAW DFT on slabs in VASP 6.6.1, with no zero-point terms. A learned potential proposed the structures, r²SCAN+rVV10 converged them, and any other method is a single point on those. For five abstractions of H from silanes and germane by H or Br atoms in the gas, whose measured activation energies are 0.03 to 0.22 eV, r²SCAN+rVV10 and HSE06-D3(BJ) gave no barrier, and CCSD(T) on r²SCAN+rVV10's paths was 67% too low, so all missed our mark. The highest step of one atom's removal didn't predict the measured activation energies of eight whole etches of Si and SiO₂, and missed our mark. Three of those, all by halogens or their atoms, had a stage for which no path to a stable product was found, and the other five were off by 0.8 eV on average (about 80%). These checks, and any counts of repeated searches, are from calculations in our DFT code, another code. The quickest 26 of 28 steps that were searched afresh in both codes had the same sort of outcome, though in one a search found only a part of the path. Their r²SCAN+rVV10 barriers and other energies differed by a mean 0.018 eV (under 2%), and by at most 0.05 eV but for two reaction energies (0.13 and 0.28 eV), whose searches probably found different products. The other 2 weren't compared. RPBE has no dispersion term, so can put a state that dispersion binds, as it does a large adsorbed molecule, far too high. The methods' agreement is therefore also counted without it. A value “on a cluster” is a hybrid's on the slab, corrected to the named method on a cluster that is cut from it, and so isn't independent of that hybrid's."}, {"for": ["Si₀.₅Ge₀.₅(100)-(2×1), with one Cl on each dimer atom; site 6; (*Si)₂SiCl₂; bond to *Si (a back bond)"], "about": "Plane-wave PAW DFT on slabs in VASP 6.6.1, with no zero-point terms. A learned potential proposed the structures, r²SCAN+rVV10 converged them, and any other method is a single point on those. For five abstractions of H from silanes and germane by H or Br atoms in the gas, whose measured activation energies are 0.03 to 0.22 eV, r²SCAN+rVV10 and HSE06-D3(BJ) gave no barrier, and CCSD(T) on r²SCAN+rVV10's paths was 67% too low, so all missed our mark. The highest step of one atom's removal didn't predict the measured activation energies of eight whole etches of Si and SiO₂, and missed our mark. Three of those, all by halogens or their atoms, had a stage for which no path to a stable product was found, and the other five were off by 0.8 eV on average (about 80%). These checks, and any counts of repeated searches, are from calculations in our DFT code, another code. The quickest 26 of 28 steps that were searched afresh in both codes had the same sort of outcome, though in one a search found only a part of the path. Their r²SCAN+rVV10 barriers and other energies differed by a mean 0.018 eV (under 2%), and by at most 0.05 eV but for two reaction energies (0.13 and 0.28 eV), whose searches probably found different products. The other 2 weren't compared. RPBE has no dispersion term, so can put a state that dispersion binds, as it does a large adsorbed molecule, far too high. The methods' agreement is therefore also counted without it."}], "members": [{"member": "Si₀.₅Ge₀.₅(100)-(2×1), with one Cl on each dimer atom; site 4; (*Ge)₂SiCl₂; bond to *Ge (a back bond)", "note": "Its own record lists a doubt. Its saddle is very loose, or another motion's. A search for the etchant's first reaction there has a record of its own. Its layer is crowded, and the value includes that strain or its relief. Its path was found by leading the etchant in along one line, and a free one may react elsewhere first.", "r²SCAN+rVV10": 0.03, "HSE06-D3(BJ)": 0.09, "rev-vdW-DF2": 0.04, "RPBE": 0.29, "ωB97M-V on a cluster": 0.13}, {"member": "Si₀.₅Ge₀.₅(100)-(2×1), with one Cl on each dimer atom; site 5; (*Ge)(*Si)GeCl₂; bond to *Ge (a back bond)", "note": "The etchant first binds elsewhere (Si51–H83), so the path includes its moves there and back. Its layer is crowded, and the value includes that strain or its relief. In r²SCAN+rVV10 a rough line to a product, with no converged saddle, rose by 0.07 eV, before any desorption."}, {"member": "Si₀.₅Ge₀.₅(100)-(2×1), with one Cl on each dimer atom; site 5; (*Ge)(*Si)GeCl₂; bond to *Si (a back bond)", "note": "Its own record lists a doubt. Its layer is crowded, and the value includes that strain or its relief. Its path was found by leading the etchant in along one line, and a free one may react elsewhere first.", "r²SCAN+rVV10": 0.06, "HSE06-D3(BJ)": 0.12, "rev-vdW-DF2": 0.06, "RPBE": 0.29, "ωB97M-V on a cluster": 0.19}, {"member": "Si₀.₅Ge₀.₅(100)-(2×1), with one Cl on each dimer atom; site 6; (*Si)₂SiCl₂; bond to *Si (a back bond)", "note": "No path was found. A search for the etchant's first reaction there has a record of its own. Its layer is crowded, and the value includes that strain or its relief. In r²SCAN+rVV10 a rough line to a product, with no converged saddle, rose by 0.04 eV, before any desorption."}], "agreement": {"margin": 0.03, "all methods but RPBE and ωB97M-V on a cluster": {"on_each_member's_sign": {"agree": 1, "disagree": 0, "too_close_to_tell": 1}, "on_each_pair's_order": {"agree": 0, "disagree": 0, "too_close_to_tell": 1}}, "all methods": {"on_each_member's_sign": {"agree": 1, "disagree": 0, "too_close_to_tell": 1}, "on_each_pair's_order": {"agree": 0, "disagree": 0, "too_close_to_tell": 1}}, "HSE06-D3(BJ) against r²SCAN+rVV10": {"on_each_member's_sign": {"agree": 1, "disagree": 0, "too_close_to_tell": 1}, "on_each_pair's_order": {"agree": 0, "disagree": 0, "too_close_to_tell": 1}, "mean_difference": 0.06, "mean_absolute_difference_as_percent_of_the_mean_size": 133.3, "mean_absolute_difference_in_changes_between_members_as_percent_of_their_mean_size": null}, "rev-vdW-DF2 against r²SCAN+rVV10": {"on_each_member's_sign": {"agree": 1, "disagree": 0, "too_close_to_tell": 1}, "on_each_pair's_order": {"agree": 0, "disagree": 0, "too_close_to_tell": 1}, "mean_difference": 0.005, "mean_absolute_difference_as_percent_of_the_mean_size": 11.1, "mean_absolute_difference_in_changes_between_members_as_percent_of_their_mean_size": null}, "RPBE against r²SCAN+rVV10": {"on_each_member's_sign": {"agree": 1, "disagree": 0, "too_close_to_tell": 1}, "on_each_pair's_order": {"agree": 0, "disagree": 0, "too_close_to_tell": 1}, "mean_difference": 0.245, "mean_absolute_difference_as_percent_of_the_mean_size": 544.4, "mean_absolute_difference_in_changes_between_members_as_percent_of_their_mean_size": null}, "ωB97M-V on a cluster against r²SCAN+rVV10": {"on_each_member's_sign": {"agree": 1, "disagree": 0, "too_close_to_tell": 1}, "on_each_pair's_order": {"agree": 0, "disagree": 0, "too_close_to_tell": 1}, "mean_difference": 0.115, "mean_absolute_difference_as_percent_of_the_mean_size": 255.6, "mean_absolute_difference_in_changes_between_members_as_percent_of_their_mean_size": null}}}, {"quantity": "the saddle's energy from the gas, in eV", "methods_and_checks": [{"for": ["Si₀.₅Ge₀.₅(100)-(2×1), with one Cl on each dimer atom; site 4; (*Ge)₂SiCl₂; bond to *Ge (a back bond)", "Si₀.₅Ge₀.₅(100)-(2×1), with one Cl on each dimer atom; site 5; (*Ge)(*Si)GeCl₂; bond to *Ge (a back bond)", "Si₀.₅Ge₀.₅(100)-(2×1), with one Cl on each dimer atom; site 5; (*Ge)(*Si)GeCl₂; bond to *Si (a back bond)"], "about": "Plane-wave PAW DFT on slabs in VASP 6.6.1, with no zero-point terms. A learned potential proposed the structures, r²SCAN+rVV10 converged them, and any other method is a single point on those. For five abstractions of H from silanes and germane by H or Br atoms in the gas, whose measured activation energies are 0.03 to 0.22 eV, r²SCAN+rVV10 and HSE06-D3(BJ) gave no barrier, and CCSD(T) on r²SCAN+rVV10's paths was 67% too low, so all missed our mark. The highest step of one atom's removal didn't predict the measured activation energies of eight whole etches of Si and SiO₂, and missed our mark. Three of those, all by halogens or their atoms, had a stage for which no path to a stable product was found, and the other five were off by 0.8 eV on average (about 80%). These checks, and any counts of repeated searches, are from calculations in our DFT code, another code. The quickest 26 of 28 steps that were searched afresh in both codes had the same sort of outcome, though in one a search found only a part of the path. Their r²SCAN+rVV10 barriers and other energies differed by a mean 0.018 eV (under 2%), and by at most 0.05 eV but for two reaction energies (0.13 and 0.28 eV), whose searches probably found different products. The other 2 weren't compared. RPBE has no dispersion term, so can put a state that dispersion binds, as it does a large adsorbed molecule, far too high. The methods' agreement is therefore also counted without it. A value “on a cluster” is a hybrid's on the slab, corrected to the named method on a cluster that is cut from it, and so isn't independent of that hybrid's."}, {"for": ["Si₀.₅Ge₀.₅(100)-(2×1), with one Cl on each dimer atom; site 6; (*Si)₂SiCl₂; bond to *Si (a back bond)"], "about": "Plane-wave PAW DFT on slabs in VASP 6.6.1, with no zero-point terms. A learned potential proposed the structures, r²SCAN+rVV10 converged them, and any other method is a single point on those. For five abstractions of H from silanes and germane by H or Br atoms in the gas, whose measured activation energies are 0.03 to 0.22 eV, r²SCAN+rVV10 and HSE06-D3(BJ) gave no barrier, and CCSD(T) on r²SCAN+rVV10's paths was 67% too low, so all missed our mark. The highest step of one atom's removal didn't predict the measured activation energies of eight whole etches of Si and SiO₂, and missed our mark. Three of those, all by halogens or their atoms, had a stage for which no path to a stable product was found, and the other five were off by 0.8 eV on average (about 80%). These checks, and any counts of repeated searches, are from calculations in our DFT code, another code. The quickest 26 of 28 steps that were searched afresh in both codes had the same sort of outcome, though in one a search found only a part of the path. Their r²SCAN+rVV10 barriers and other energies differed by a mean 0.018 eV (under 2%), and by at most 0.05 eV but for two reaction energies (0.13 and 0.28 eV), whose searches probably found different products. The other 2 weren't compared. RPBE has no dispersion term, so can put a state that dispersion binds, as it does a large adsorbed molecule, far too high. The methods' agreement is therefore also counted without it."}], "members": [{"member": "Si₀.₅Ge₀.₅(100)-(2×1), with one Cl on each dimer atom; site 4; (*Ge)₂SiCl₂; bond to *Ge (a back bond)", "note": "Its own record lists a doubt. Its saddle is very loose, or another motion's. A search for the etchant's first reaction there has a record of its own. Its layer is crowded, and the value includes that strain or its relief. Its path was found by leading the etchant in along one line, and a free one may react elsewhere first.", "r²SCAN+rVV10": -0.04, "HSE06-D3(BJ)": 0.05, "rev-vdW-DF2": -0.03, "RPBE": 0.29, "ωB97M-V on a cluster": 0.13}, {"member": "Si₀.₅Ge₀.₅(100)-(2×1), with one Cl on each dimer atom; site 5; (*Ge)(*Si)GeCl₂; bond to *Ge (a back bond)", "note": "The etchant first binds elsewhere (Si51–H83), so the path includes its moves there and back. Its layer is crowded, and the value includes that strain or its relief. In r²SCAN+rVV10 a rough line to a product, with no converged saddle, had its top at +0.01 eV."}, {"member": "Si₀.₅Ge₀.₅(100)-(2×1), with one Cl on each dimer atom; site 5; (*Ge)(*Si)GeCl₂; bond to *Si (a back bond)", "note": "Its own record lists a doubt. Its layer is crowded, and the value includes that strain or its relief. Its path was found by leading the etchant in along one line, and a free one may react elsewhere first.", "r²SCAN+rVV10": 0.0, "HSE06-D3(BJ)": 0.11, "rev-vdW-DF2": -0.01, "RPBE": 0.29, "ωB97M-V on a cluster": 0.19}, {"member": "Si₀.₅Ge₀.₅(100)-(2×1), with one Cl on each dimer atom; site 6; (*Si)₂SiCl₂; bond to *Si (a back bond)", "note": "No path was found. A search for the etchant's first reaction there has a record of its own. Its layer is crowded, and the value includes that strain or its relief. In r²SCAN+rVV10 a rough line to a product, with no converged saddle, had its top at -0.02 eV."}], "agreement": {"margin": 0.03, "all methods but RPBE and ωB97M-V on a cluster": {"on_each_member's_sign": {"agree": 0, "disagree": 1, "too_close_to_tell": 1}, "on_each_pair's_order": {"agree": 0, "disagree": 0, "too_close_to_tell": 1}}, "all methods": {"on_each_member's_sign": {"agree": 0, "disagree": 1, "too_close_to_tell": 1}, "on_each_pair's_order": {"agree": 0, "disagree": 0, "too_close_to_tell": 1}}, "HSE06-D3(BJ) against r²SCAN+rVV10": {"on_each_member's_sign": {"agree": 0, "disagree": 1, "too_close_to_tell": 1}, "on_each_pair's_order": {"agree": 1, "disagree": 0}, "mean_difference": 0.1, "mean_absolute_difference_as_percent_of_the_mean_size": null, "mean_absolute_difference_in_changes_between_members_as_percent_of_their_mean_size": 50.0}, "rev-vdW-DF2 against r²SCAN+rVV10": {"on_each_member's_sign": {"agree": 0, "disagree": 0, "too_close_to_tell": 2}, "on_each_pair's_order": {"agree": 0, "disagree": 0, "too_close_to_tell": 1}, "mean_difference": 0.0, "mean_absolute_difference_as_percent_of_the_mean_size": null, "mean_absolute_difference_in_changes_between_members_as_percent_of_their_mean_size": 50.0}, "RPBE against r²SCAN+rVV10": {"on_each_member's_sign": {"agree": 0, "disagree": 1, "too_close_to_tell": 1}, "on_each_pair's_order": {"agree": 0, "disagree": 0, "too_close_to_tell": 1}, "mean_difference": 0.31, "mean_absolute_difference_as_percent_of_the_mean_size": null, "mean_absolute_difference_in_changes_between_members_as_percent_of_their_mean_size": 100.0}, "ωB97M-V on a cluster against r²SCAN+rVV10": {"on_each_member's_sign": {"agree": 0, "disagree": 1, "too_close_to_tell": 1}, "on_each_pair's_order": {"agree": 1, "disagree": 0}, "mean_difference": 0.18, "mean_absolute_difference_as_percent_of_the_mean_size": null, "mean_absolute_difference_in_changes_between_members_as_percent_of_their_mean_size": 50.0}}}, {"quantity": "the adsorption energy, in eV", "methods_and_checks": ["Plane-wave PAW DFT on slabs in VASP 6.6.1, with no zero-point terms. A learned potential proposed the structures, r²SCAN+rVV10 converged them, and any other method is a single point on those. For five abstractions of H from silanes and germane by H or Br atoms in the gas, whose measured activation energies are 0.03 to 0.22 eV, r²SCAN+rVV10 and HSE06-D3(BJ) gave no barrier, and CCSD(T) on r²SCAN+rVV10's paths was 67% too low, so all missed our mark. The highest step of one atom's removal didn't predict the measured activation energies of eight whole etches of Si and SiO₂, and missed our mark. Three of those, all by halogens or their atoms, had a stage for which no path to a stable product was found, and the other five were off by 0.8 eV on average (about 80%). These checks, and any counts of repeated searches, are from calculations in our DFT code, another code. The quickest 26 of 28 steps that were searched afresh in both codes had the same sort of outcome, though in one a search found only a part of the path. Their r²SCAN+rVV10 barriers and other energies differed by a mean 0.018 eV (under 2%), and by at most 0.05 eV but for two reaction energies (0.13 and 0.28 eV), whose searches probably found different products. The other 2 weren't compared. RPBE has no dispersion term, so can put a state that dispersion binds, as it does a large adsorbed molecule, far too high. The methods' agreement is therefore also counted without it. A value “on a cluster” is a hybrid's on the slab, corrected to the named method on a cluster that is cut from it, and so isn't independent of that hybrid's."], "members": [{"member": "Si₀.₅Ge₀.₅(100)-(2×1), with one Cl on each dimer atom; site 4; (*Ge)₂SiCl₂; bond to *Ge (a back bond)", "note": "Its own record lists a doubt. A search for the etchant's first reaction there has a record of its own. Its layer is crowded, and the value includes that strain or its relief.", "r²SCAN+rVV10": -0.07, "HSE06-D3(BJ)": -0.03, "rev-vdW-DF2": -0.07, "RPBE": 0.09, "ωB97M-V on a cluster": 0.01}, {"member": "Si₀.₅Ge₀.₅(100)-(2×1), with one Cl on each dimer atom; site 5; (*Ge)(*Si)GeCl₂; bond to *Ge (a back bond)", "note": "Its own record lists a doubt. Its layer is crowded, and the value includes that strain or its relief.", "r²SCAN+rVV10": -0.06, "HSE06-D3(BJ)": -0.03, "rev-vdW-DF2": -0.07, "RPBE": 0.07, "ωB97M-V on a cluster": 0.0}, {"member": "Si₀.₅Ge₀.₅(100)-(2×1), with one Cl on each dimer atom; site 5; (*Ge)(*Si)GeCl₂; bond to *Si (a back bond)", "note": "Its own record lists a doubt. Its layer is crowded, and the value includes that strain or its relief.", "r²SCAN+rVV10": -0.06, "HSE06-D3(BJ)": -0.02, "rev-vdW-DF2": -0.07, "RPBE": 0.07, "ωB97M-V on a cluster": 0.02}], "agreement": {"margin": 0.03, "all methods but RPBE and ωB97M-V on a cluster": {"on_each_member's_sign": {"agree": 0, "disagree": 0, "too_close_to_tell": 3}, "on_each_pair's_order": {"agree": 0, "disagree": 0, "too_close_to_tell": 3}}, "all methods": {"on_each_member's_sign": {"agree": 0, "disagree": 3}, "on_each_pair's_order": {"agree": 0, "disagree": 0, "too_close_to_tell": 3}}, "HSE06-D3(BJ) against r²SCAN+rVV10": {"on_each_member's_sign": {"agree": 0, "disagree": 0, "too_close_to_tell": 3}, "on_each_pair's_order": {"agree": 0, "disagree": 0, "too_close_to_tell": 3}, "mean_difference": 0.0367, "mean_absolute_difference_as_percent_of_the_mean_size": 57.9, "mean_absolute_difference_in_changes_between_members_as_percent_of_their_mean_size": null}, "rev-vdW-DF2 against r²SCAN+rVV10": {"on_each_member's_sign": {"agree": 3, "disagree": 0}, "on_each_pair's_order": {"agree": 0, "disagree": 0, "too_close_to_tell": 3}, "mean_difference": -0.00667, "mean_absolute_difference_as_percent_of_the_mean_size": 10.5, "mean_absolute_difference_in_changes_between_members_as_percent_of_their_mean_size": null}, "RPBE against r²SCAN+rVV10": {"on_each_member's_sign": {"agree": 0, "disagree": 3}, "on_each_pair's_order": {"agree": 0, "disagree": 0, "too_close_to_tell": 3}, "mean_difference": 0.14, "mean_absolute_difference_as_percent_of_the_mean_size": 221.1, "mean_absolute_difference_in_changes_between_members_as_percent_of_their_mean_size": null}, "ωB97M-V on a cluster against r²SCAN+rVV10": {"on_each_member's_sign": {"agree": 0, "disagree": 0, "too_close_to_tell": 3}, "on_each_pair's_order": {"agree": 0, "disagree": 0, "too_close_to_tell": 3}, "mean_difference": 0.0733, "mean_absolute_difference_as_percent_of_the_mean_size": 115.8, "mean_absolute_difference_in_changes_between_members_as_percent_of_their_mean_size": null}}}, {"quantity": "the reaction energy, in eV", "methods_and_checks": [{"for": ["Si₀.₅Ge₀.₅(100)-(2×1), with one Cl on each dimer atom; site 4; (*Ge)₂SiCl₂; bond to *Ge (a back bond)", "Si₀.₅Ge₀.₅(100)-(2×1), with one Cl on each dimer atom; site 5; (*Ge)(*Si)GeCl₂; bond to *Ge (a back bond)", "Si₀.₅Ge₀.₅(100)-(2×1), with one Cl on each dimer atom; site 5; (*Ge)(*Si)GeCl₂; bond to *Si (a back bond)"], "about": "Plane-wave PAW DFT on slabs in VASP 6.6.1, with no zero-point terms. A learned potential proposed the structures, r²SCAN+rVV10 converged them, and any other method is a single point on those. For five abstractions of H from silanes and germane by H or Br atoms in the gas, whose measured activation energies are 0.03 to 0.22 eV, r²SCAN+rVV10 and HSE06-D3(BJ) gave no barrier, and CCSD(T) on r²SCAN+rVV10's paths was 67% too low, so all missed our mark. The highest step of one atom's removal didn't predict the measured activation energies of eight whole etches of Si and SiO₂, and missed our mark. Three of those, all by halogens or their atoms, had a stage for which no path to a stable product was found, and the other five were off by 0.8 eV on average (about 80%). These checks, and any counts of repeated searches, are from calculations in our DFT code, another code. The quickest 26 of 28 steps that were searched afresh in both codes had the same sort of outcome, though in one a search found only a part of the path. Their r²SCAN+rVV10 barriers and other energies differed by a mean 0.018 eV (under 2%), and by at most 0.05 eV but for two reaction energies (0.13 and 0.28 eV), whose searches probably found different products. The other 2 weren't compared. RPBE has no dispersion term, so can put a state that dispersion binds, as it does a large adsorbed molecule, far too high. The methods' agreement is therefore also counted without it. A value “on a cluster” is a hybrid's on the slab, corrected to the named method on a cluster that is cut from it, and so isn't independent of that hybrid's."}, {"for": ["Si₀.₅Ge₀.₅(100)-(2×1), with one Cl on each dimer atom; site 6; (*Si)₂SiCl₂; bond to *Si (a back bond)"], "about": "Plane-wave PAW DFT on slabs in VASP 6.6.1, with no zero-point terms. A learned potential proposed the structures, r²SCAN+rVV10 converged them, and any other method is a single point on those. For five abstractions of H from silanes and germane by H or Br atoms in the gas, whose measured activation energies are 0.03 to 0.22 eV, r²SCAN+rVV10 and HSE06-D3(BJ) gave no barrier, and CCSD(T) on r²SCAN+rVV10's paths was 67% too low, so all missed our mark. The highest step of one atom's removal didn't predict the measured activation energies of eight whole etches of Si and SiO₂, and missed our mark. Three of those, all by halogens or their atoms, had a stage for which no path to a stable product was found, and the other five were off by 0.8 eV on average (about 80%). These checks, and any counts of repeated searches, are from calculations in our DFT code, another code. The quickest 26 of 28 steps that were searched afresh in both codes had the same sort of outcome, though in one a search found only a part of the path. Their r²SCAN+rVV10 barriers and other energies differed by a mean 0.018 eV (under 2%), and by at most 0.05 eV but for two reaction energies (0.13 and 0.28 eV), whose searches probably found different products. The other 2 weren't compared. RPBE has no dispersion term, so can put a state that dispersion binds, as it does a large adsorbed molecule, far too high. The methods' agreement is therefore also counted without it."}], "members": [{"member": "Si₀.₅Ge₀.₅(100)-(2×1), with one Cl on each dimer atom; site 4; (*Ge)₂SiCl₂; bond to *Ge (a back bond)", "note": "Its own record lists a doubt. A search for the etchant's first reaction there has a record of its own. Its layer is crowded, and the value includes that strain or its relief. It's to the lowest product found, which is at another bond or site than the path. The path's own is -1.67 eV in r²SCAN+rVV10.", "r²SCAN+rVV10": -2.35, "HSE06-D3(BJ)": -2.23, "rev-vdW-DF2": -2.31, "RPBE": -2.24}, {"member": "Si₀.₅Ge₀.₅(100)-(2×1), with one Cl on each dimer atom; site 5; (*Ge)(*Si)GeCl₂; bond to *Ge (a back bond)", "note": "Its own record lists a doubt. Its layer is crowded, and the value includes that strain or its relief. It's to the lowest product found. The path's own is -1.85 eV in r²SCAN+rVV10.", "r²SCAN+rVV10": -1.95, "HSE06-D3(BJ)": -1.87, "rev-vdW-DF2": -1.94, "RPBE": -1.62}, {"member": "Si₀.₅Ge₀.₅(100)-(2×1), with one Cl on each dimer atom; site 5; (*Ge)(*Si)GeCl₂; bond to *Si (a back bond)", "note": "Its own record lists a doubt. Its layer is crowded, and the value includes that strain or its relief. It's to the lowest product found. The path's own is -1.45 eV in r²SCAN+rVV10.", "r²SCAN+rVV10": -2.05, "HSE06-D3(BJ)": -1.96, "rev-vdW-DF2": -2.0, "RPBE": -1.86}, {"member": "Si₀.₅Ge₀.₅(100)-(2×1), with one Cl on each dimer atom; site 6; (*Si)₂SiCl₂; bond to *Si (a back bond)", "note": "Its own record lists a doubt. A search for the etchant's first reaction there has a record of its own. Its layer is crowded, and the value includes that strain or its relief.", "r²SCAN+rVV10": -2.13, "HSE06-D3(BJ)": -2.03, "rev-vdW-DF2": -2.0, "RPBE": -1.81}], "agreement": {"margin": 0.03, "all methods but RPBE": {"on_each_member's_sign": {"agree": 4, "disagree": 0}, "on_each_pair's_order": {"agree": 5, "disagree": 0, "too_close_to_tell": 1}}, "all methods": {"on_each_member's_sign": {"agree": 4, "disagree": 0}, "on_each_pair's_order": {"agree": 5, "disagree": 1}}, "HSE06-D3(BJ) against r²SCAN+rVV10": {"on_each_member's_sign": {"agree": 4, "disagree": 0}, "on_each_pair's_order": {"agree": 6, "disagree": 0}, "mean_difference": 0.0975, "mean_absolute_difference_as_percent_of_the_mean_size": 4.6, "mean_absolute_difference_in_changes_between_members_as_percent_of_their_mean_size": 10.2}, "rev-vdW-DF2 against r²SCAN+rVV10": {"on_each_member's_sign": {"agree": 4, "disagree": 0}, "on_each_pair's_order": {"agree": 5, "disagree": 0, "too_close_to_tell": 1}, "mean_difference": 0.0575, "mean_absolute_difference_as_percent_of_the_mean_size": 2.7, "mean_absolute_difference_in_changes_between_members_as_percent_of_their_mean_size": 28.9}, "RPBE against r²SCAN+rVV10": {"on_each_member's_sign": {"agree": 4, "disagree": 0}, "on_each_pair's_order": {"agree": 5, "disagree": 1}, "mean_difference": 0.237, "mean_absolute_difference_as_percent_of_the_mean_size": 11.2, "mean_absolute_difference_in_changes_between_members_as_percent_of_their_mean_size": 61.7}}}]}